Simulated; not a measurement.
{"formula": "Ti6FeIr", "space_group": "I4/mmm", "property": "magnetic ground state among collinear orders", "method": {"name": "r²SCAN", "program": "dft", "known_error": "On metals of V to Ni other than oxides and halides in our tests, it told rightly whether a magnet has a net moment or is an antiferromagnet in 82 of 96, made strong magnets' net moments 14% too large on average, and gave moments to 13 of 22 that have no magnetic order. Its competing phases and elements may have used any of our builds. Put on one zero, their energies agreed within 0.13 meV per atom in nine of ten, but about one magnetic run in fifty ended in another state."}, "notes": ["The moments are spins alone, and a site's is that within a sphere whose radius is about 0.4 of its atom's shortest bond.", "A label such as Ti1 counts that element's sites, in the structure's order.", "The values with spin–orbit coupling rest on a further run, with no atom moved and the spins started along c. All the others leave it out.", "r²SCAN puts the magnetic metals Cr, Fe and Co too low in energy beside many of their compounds, so one that has been made can seem unstable, most of all where that element is among its competing phases.", "Plain r²SCAN's moments in the antiferromagnetic metals that we tested were about right where the measured ones are large, but 1 to 2 μB too high where those are about 2 μB or less. Plain r²SCAN also gives moments, small or large, to many metals that have no magnetic order."], "caution": "Some of these results are doubtful; see the notes after them.", "structure": {"cell": {"a": 4.33, "c": 13.361}, "sites": [["Ti", "4e", 0, 0, 0.2482], ["Ti", "8g", 0, 0.5, 0.1129], ["Fe", "2a", 0, 0, 0], ["Ir", "2b", 0, 0, 0.5]], "relaxed_in": "r²SCAN", "starting_structure": "a calculated one from the Alexandria database"}, "values": {"magnetic_order": "antiferromagnetic", "kind_of_order_is_decided_in_this_method": true, "net_moment_μB_per_formula_unit": 0.0, "site_moments_μB": {"Ti1": [0.63, -0.63, 0.05, -0.05], "Ti2": [0.37, -0.37, 0.19, -0.19], "Fe": [1.77, -1.77], "Ir": [0.14, -0.14]}, "with_spin_orbit": {"sizes_of_spin_moments_μB": {"Ti": {"from": 0.07, "to": 0.62}, "Fe": 1.77}}, "without_it_on_the_same_k_points": {"sizes_of_spin_moments_μB": {"Ti": {"from": 0.07, "to": 0.63}, "Fe": 1.77}}, "list_of_orders": [{"order": "parallel spins on Fe (0.1 μB on Ti)", "energy_meV_per_magnetic_atom": 0}, {"order": "the ground state's order (spins opposed in all of the Ti1–Ti1 pairs at 3.06 Å and none of the Fe–Fe pairs at 4.33 Å)", "energy_meV_per_magnetic_atom": 1.7}, {"order": "spins opposed in all of the Fe–Fe pairs at 4.33 Å (0.1 μB on Ti)", "energy_meV_per_magnetic_atom": 16.2}]}, "ground_state": {"method": "r²SCAN", "program": "dft", "energy_above_hull_meV_per_atom": 61}, "notes_on_the_results": {"notes": ["By their coarse meshes of k-points, the list's energies can be several meV off.", "Spins are parallel out to 6.12 Å, and opposed in half of the Fe–Fe pairs at 7.35 Å and in none at 8.66 Å. The spins form (001) layers 6.7 Å apart, two up and two down.", "This is the lowest state found from 12 collinear starts. The list's distances and energies, per Fe, are from rougher runs with fewer k-points, on the structure relaxed from parallel spins. With the two compared states relaxed and with the full k-points, this state lies 5.1 meV per Fe below the state whose large Fe spins are parallel. The list leaves out further states, from +17.3 up.", "In its magnetic order, a distortion shifts atoms by up to 0.02 Å, which is averaged out in the structure that is given."]}}